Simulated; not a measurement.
{"step": "CH3CNHC* → CH3CNC* + H*", "face": "Ru(10-15)", "about": "Part of a network of reactions for the thermal atomic layer deposition of Ru on itself. The slab was cut from the crystal at rev-vdW-DF2's lattice (a = 2.711, c = 4.276 Å), and is 7.2 Å thick, with its lowest 50% of atoms held. It has narrow (0001) terraces, between steps of both close-packed sorts. In rev-vdW-DF2's tests of this slab with Cl, CO and an adatom, a finer k-mesh than the energies' moved an energy of adsorption by up to 0.01 eV (0.6%), a wider cell (where the site was the same) by 0.01 eV (0.6%), and more held layers by 0.13 eV (7.0%), where the percentages are of those energies' mean size.", "method": "Plane-wave PAW DFT in our DFT code. rev-vdW-DF2 made the structures and vibrations, from starts that learned potentials proposed, and r²SCAN+rVV10, optB88-vdW and RPBE are single points on those structures. optB88-vdW is close kin to rev-vdW-DF2, so their agreement shows little, and RPBE has no dispersion, so it binds large fragments too weakly. A star marks what is adsorbed. Each fragment is alone in its cell on a clean face, where a film that grows is crowded and rough. Energies are electronic, with no zero-point energy unless they say so. The slab is Ru80, with its lowest 40 atoms held, in a cell of 1.35 nm² by 25 Å, with a dipole correction. Its k-mesh is 2×2 shifted for structures and 3×3 for energies, which are extrapolated from a Gaussian smearing of 0.2 eV. Each energy had a search for lower electronic states. rev-vdW-DF2's also tested for a magnet, and the other methods have spin only where it found one. Wavenumbers are with the slab held still, so by the reduced mass the stretch of a bond to one of its atoms is too low, by up to about half where that atom is much the lighter. Reactants and products are each at their lowest found, and apart, from runs that aren't among those timed here. Atoms count as bonded within 1.22 times the sum of their covalent radii plus 0.1 Å, and hollows of different stacking aren't told apart.", "search": "The learned potential PET-MAD began 18 scans and 40 guesses with the bonds half made, and refined the lowest, which it also tried at 24 other places. Another learned potential climbed from 32 copies of the lowest tops. DFT tried 2 of the lowest paths, and a lower one may exist. Moves between sites and conformers are taken to be faster than the step. One calculator jumped between all these structures, which is the likely cause of any warning on its trajectory's energy.", "known_errors": ["Against 15 barriers of small molecules on Ru, Rh, Ir and NiAl, derived from measurements (three are those of functionals that match molecular beams, one of them RPBE), the mean absolute error was 0.41 eV (46% of the mean size) in rev-vdW-DF2, 0.50 (55%) in r²SCAN+rVV10, 0.35 (39%) in optB88-vdW and 0.16 (18%) in RPBE. On average rev-vdW-DF2 put the 7 from the gas 0.56 eV (77%) too low, the 5 splittings on the surface 0.29 eV (31%) too low and the 3 recombinations 0.28 eV (22%) too high. In rev-vdW-DF2, 29 differences between them of over 0.2 eV (0.87 on average) were 58% off, and 86% had the right sign. So rev-vdW-DF2 missed our pass mark (0.2 eV and 25%, with differences under 50% off and 85% right in sign). RPBE met it. Trends between faces are barely tested. No measured case had a halogen, a precursor or a large ligand, or was on Mo or a silicide.", "A random 162 steps were searched again on PET-MAD alone, about three times as hard and from another seed. In rev-vdW-DF2 its top was over 0.1 eV lower (about 14% of a typical barrier) in 24, and that much higher in 11. Only 10 of the lower ones were converged saddles that lead to the products, and those were at most 0.5 eV lower.", "As a test of the program alone, VASP made r²SCAN+rVV10 single points on the same structures for 1099 steps of smaller fragments without spin. Its barriers differed from our DFT code's by a mean 0.004 eV (0.6% of their mean size), and by at most 0.03."], "outcome": "The top is a saddle that was converged on DFT's forces, with a negative curvature along its mode. DFT relaxations from its two sides gave the structures before and after it. Those could stop at 0.05 eV/Å, so either may be a shelf and no true minimum.", "top_above_the_reactants_eV": {"rev-vdW-DF2": 1.24, "r²SCAN+rVV10": 1.28, "optB88-vdW": 1.28, "RPBE": 1.27, "range": "0.04 eV, 3% of their mean size (0.04 eV without RPBE)"}, "reaction_energy_eV": {"rev-vdW-DF2": -0.03, "r²SCAN+rVV10": -0.1, "optB88-vdW": -0.05, "RPBE": -0.07, "range": "0.07 eV, of values near zero (0.07 eV without RPBE)", "signs": "too near zero to tell"}, "rates": {"about": "By transition-state theory, at kT/h over the highest in free energy of the top and the two sides, with no tunnelling, diffusion or count of equivalent paths. Where two fragments meet, a constant is per site, and is to be multiplied by both coverages. The adsorbate's atoms vibrate harmonically on a rigid slab, with imaginary modes and those under 50 cm⁻¹ raised to that, which understates the entropy of what is loosely bound.", "°C": [200, 300, 400], "forward": {"rev-vdW-DF2_zero_point_change_to_the_top_eV": -0.19, "rev-vdW-DF2_prefactor_over_the_top_at_300_°C_per_s": "5.5e+12", "log10_rate_constant_per_s": {"rev-vdW-DF2": [1.5, 3.5, 4.9], "r²SCAN+rVV10": [1.0, 3.1, 4.6], "optB88-vdW": [1.1, 3.2, 4.6], "RPBE": [1.2, 3.3, 4.7], "range": [0.5, 0.4, 0.3], "range_without_RPBE": [0.5, 0.4, 0.3]}}, "backward": {"rev-vdW-DF2_zero_point_change_to_the_top_eV": -0.02, "rev-vdW-DF2_prefactor_over_the_top_at_300_°C_per_s": "2.7e+12", "log10_rate_constant_per_s": {"rev-vdW-DF2": [-1.0, 1.4, 3.0], "r²SCAN+rVV10": [-2.1, 0.4, 2.2], "optB88-vdW": [-1.5, 0.9, 2.6], "RPBE": [-1.7, 0.8, 2.5], "range": [1.1, 1.0, 0.8], "range_without_RPBE": [1.1, 1.0, 0.8]}}}, "in_rev-vdW-DF2": {"apart": {"CH3CNHC*": "C to 3 Ru; C to 2 Ru", "CH3CNC*": "C to 3 Ru; C to 2 Ru", "H*": "H to 2 Ru"}, "along_the_path": {"before": {"eV_against_the_top_on_the_structures_mesh": -1.23, "parting_N2–H3_Å": 1.03, "bonded": "C to 3 Ru; C to 2 Ru"}, "top": {"eV_against_the_top_on_the_structures_mesh": 0.0, "parting_N2–H3_Å": 1.46, "bonded": "C to 3 Ru; N to 1 Ru; H to 1 Ru; C to 2 Ru"}, "after": {"eV_against_the_top_on_the_structures_mesh": -1.23, "parting_N2–H3_Å": 3.22, "bonded": "C to 3 Ru; H to 2 Ru; C to 2 Ru"}}, "at_the_top": {"bonds_to_the_slab_Å": {"C1–Ru(s)": [2.02, 2.04, 2.06], "N2–Ru(s)": [2.37], "H3–Ru(s)": [1.77], "C4–Ru(s)": [2.0, 2.29]}, "own_bonds_Å": {"C1–N2": 1.39, "N2–C4": 1.39, "C4–C5": 1.5, "C5–H6": 1.1, "C5–H7": 1.1, "C5–H8": 1.1}, "bader_charge_e": -0.76, "bader_charges_e": {"C1": -0.06, "N2": -0.99, "H3": 0.08, "C4": 0.11, "C5": 0.02, "H6": 0.03, "H7": 0.03, "H8": 0.02}, "work_function_eV": {"clean": 4.87, "with_it": 4.67}, "d_band_centre_of_the_bonded_atoms_when_clean_eV": -1.45, "largest_move_of_a_slab_atom_Å": 0.13, "wavenumbers_cm-1": "1255i 100 158 172 251 260 364 383 493 504 595 739 892 946 1074 1099 1159 1333 1404 1410 1416 2903 2961 3033", "structure_Å": "C1 0.00 0.00 -0.03; N2 0.69 0.40 1.10; H3 1.00 1.82 0.99; C4 1.92 -0.18 1.37; C5 2.39 -0.09 2.79; H6 2.23 0.94 3.18; H7 1.80 -0.77 3.42; H8 3.45 -0.34 2.88; Ru(s) 0.53 -1.42 -1.42; Ru(s) 0.19 1.37 -1.53; Ru(s) -1.91 -0.27 -0.64; Ru(s) 2.43 1.56 -0.03; Ru(s) 2.87 -1.14 -0.12"}}, "run_times": ["a search for a fragment's poses with the learned potential PET-MAD (88 atoms): 430 s on 16 vCPUs (AMD EPYC).", "a search for a step's saddles with the learned potential PET-MAD (88 atoms): 1,443 s on 16 vCPUs (Intel Xeon).", "rev-vdW-DF2 search for a saddle and its ends in our DFT code, with the learned potential PET-MAD choosing the steps (88 atoms): 1,393 s on 16 vCPUs (Intel Xeon).", "rev-vdW-DF2 relaxation of a slab in our DFT code (80 atoms): 45 s on 16 vCPUs (AMD EPYC).", "rev-vdW-DF2 single point on a slab in our DFT code, with a search for lower electronic states, 3 runs (80 to 88 atoms): 31 to 1,470 s each on 16 vCPUs (AMD EPYC, Intel Xeon).", "r²SCAN+rVV10 single point on a slab in our DFT code, with a search for lower electronic states, 2 runs (80 to 88 atoms): 170 to 218 s each on 16 vCPUs (AMD EPYC).", "optB88-vdW single point on a slab in our DFT code, with a search for lower electronic states, 2 runs (80 to 88 atoms): 45 to 61 s each on 16 vCPUs (AMD EPYC).", "RPBE single point on a slab in our DFT code, with a search for lower electronic states, 2 runs (80 to 88 atoms): 39 to 68 s each on 16 vCPUs (AMD EPYC).", "searches for saddles and their ends with a learned potential, and not DFT (88 atoms): 19 s on one shared H100.", "rev-vdW-DF2 force constants of an adsorbate by finite differences in our DFT code, 2 runs (88 atoms): 450 to 934 s each on 16 vCPUs (AMD EPYC, Intel Xeon)."]}